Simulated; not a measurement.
{"film": "amorphous In–Sn oxide (In:Sn = 5:1)", "defect": "one H in an oxygen vacancy", "method": "Plane-wave PAW DFT in our DFT code, at the one k-point (¼, ¼, ¼) and at the film's own fixed lattice. r²SCAN found the structures, with the middle of a smooth cutoff at 330 eV in the searches and then at 540 eV. HSE06, DD-PBE0 and HISS are single points at those structures, at 510 eV. DD-PBE0 has 1/ε∞ = 0.242 of exact exchange, by the film's calculated ε∞, and HISS is a double range-separated hybrid. An even number of electrons was relaxed without spin, and then tested for a lower magnetic state in r²SCAN, but in the hybrids only at saddles with a narrow gap. \"HSE06, relaxed\" is no single point, but has each structure converged again in HSE06. At each charge DFT relaxed starting structures about the site, and for a full shell that stayed there a learned potential proposed more. The lowest form at the site was taken, which needn't be the lowest in the cell. Where hops were searched, it then settled, step by step, into any lower minimum that it reaches with its electrons kept, either over less than 0.2 eV or, if that minimum is no hop away, by a way no higher than its lowest hop. Values are for the settled form unless they say otherwise. Only forms with the H on metal were searched, and a hydroxyl beside trapped electrons may lie lower, as one did by 1.1 eV in r²SCAN in a cell of amorphous SnO₂. Further electrons count as the defect's if a metal within 4.2 Å of the H has a good share of them, so their trap may be a new bond beside it. Some starts at −1 moved metals, an O or the H by 1 to 3 Å to make room for one, and how fast such a form arises is unknown. The learned potential followed up only the first round of those starts, and only where that gave a new or lower form. A formation energy has the Fermi level at the conduction edge, counts O from ½O₂ and H from ½H₂ at rest, and has Kumagai and Oba's correction for a charge's images. A level (q/q′) is the Fermi level at which those charges tie. Levels are counted from the same method's conduction edge in the perfect cell, with its atoms at rest, so a negative one is in the gap and a positive one in the band. A hop moves an O or H by over 1.5 Å to another site, or changes what an H is bonded to. It keeps any trapped electrons at every minimum and saddle on its way, and in r²SCAN has a barrier back of at least 0.15 eV. Its barrier is r²SCAN's highest saddle over the start, with no zero-point energy or correction for images. Where it has several, those within 0.1 eV of that one were tested too, and some lower ones, as where its prefactor is large. Its rate adds the waiting time over any of them that lengthens the wait by a quarter or more in some method. An untested one may still be the slowest. A rate is along that one way, and counts no time in any minimum but the start. A hop's end may fall further. A single hop may be undone, so these aren't the activation energies of diffusion. Rates are from harmonic transition-state theory with quantum modes and no thermal expansion, times Skodje and Truhlar's tunnelling factor for a parabolic barrier. A prefactor is one saddle's rate divided by exp(−barrier/kT), so it includes the zero-point energy, which the barrier leaves out. Every method's rate has r²SCAN's prefactor, in which any other mode within 15 cm⁻¹ of zero counts as 15. A site that has no such form, as one that traps nothing, has no value. A hop is a site's lowest of its sort in r²SCAN, even where the defect would sooner ionise. A site has no value where none of that sort was converged, and may have none where its search suggests a lower one, so those that have one needn't be typical. Nor has it one in a method in which the hop is shallow, with a filled level at its start or a counted saddle over the conduction edge or within 0.3 eV of it. Two sites of a cell that give the same values, as where they lead to one form, count once. Each quantity is over the sites that have it in all the methods shown, and a method that lacks over a fifth of its sites isn't shown. Sites are grouped by the metals about the vacant site, the hydroxyl's O or the hydride, and for a level about the O that was taken out.", "film's_making": "The film is modelled by 6 cubic and periodic cells of 155 atoms, with no surface and no hydrogen of their own. They're fully oxidised (In at +3, Sn at +4), so no cation dopes them, and they have no carriers. A learned potential cooled each from a melt, at 30 K/ps from 1,900 to 700 K, at no pressure. Its cations began mixed at random, and cells so small can't show whether they would separate. 3 more of this film's cells were dropped for beginning to crystallise. r²SCAN relaxed the cells to zero pressure, though a cube keeps a shear stress, mostly of 1 to 2 GPa, and aged them: it put a vacancy (neutral, and +2) or a proton at each O, or a hydride beside each metal atom, relaxed, undid that and relaxed again, and kept forms that were over 0.04 eV lower with no O–O or metal–metal bond. A wider search can still find lower ones. A sputtered or ALD film isn't made so, and its structure may differ.", "known_errors": {"levels": "A random sample of defects was repeated, across some tens of amorphous oxides of In or Sn with various other cations. At the same structures, 34 r²SCAN levels differed in VASP by 0.03 eV, and 70 formation energies by 0.05 (root mean squares; 2 and 4% of the gap). From each method's conduction edge, 136 levels lay on average 0.53 eV higher in r²SCAN than in the RPA with G₀W₀'s edge, and 0.38 higher in HSE06 (20 and 14% of G₀W₀'s gap). DD-PBE0's and HISS's differed from the RPA's by 2 and 4% of it (root mean squares), though their gaps are 19 and 23% wider. None of those was a one-electron level, or that of a hydroxyl's own search. The following tests are of the same methods in amorphous In–Ga–Zn oxides, and not in this film. At 34 sites r²SCAN's search was repeated with twice the effort and another seed. Of their 60 forms, 49 kept their energy within 0.05 eV. Seven came out lower, by up to 0.4 eV (about 30% of r²SCAN's gap), and four higher, by up to 0.75. Forms in five compositions were relaxed again in cells eight times as large, in r²SCAN at the lower cutoff and with no new search. Some bare vacancies then gave their electrons to the band, and fell by 0.4 to 1.5 eV (30% of r²SCAN's gap or more), so the small cell can hold forms that a film wouldn't. They were all three neutral ones whose filled level lay within 0.3 eV of the conduction edge, three of 13 from there to 0.7, and seven of nine at +1 within 0.6, but none of 13 deeper forms. With electrons kept at the defect, 39 levels moved by 0.05 eV (root mean square; 4% of that gap), and 81 formation energies by 0.06, but 20 others, in which more than five atoms move over 0.5 Å, by 0.18 (15%). Those tests were made before starts that rearrange the film were added at −1. With about twice the starts, that form's energy then stayed within 0.05 eV at 11 of 16 sites, fell at two, by up to 0.7 eV (about half of r²SCAN's gap), and rose at three, by up to 0.5. In cells eight times as large, 20 forms with two electrons trapped beside one H were relaxed again too. Five of the nine whose filled level lay over r²SCAN's conduction edge or within 0.3 eV of it gave them to the band, but none of 11 deeper ones. With their electrons kept, their levels moved by 0.05 eV (root mean square; 3% of r²SCAN's gap).", "hops": "A random sample of defects was repeated, across some tens of amorphous oxides of In or Sn with various other cations. At the same structures, 55 r²SCAN barriers differed in VASP by 0.04 eV (root mean square; 5% of their mean). Against the RPA at the same structures, 227 barriers differed by 14% of their mean in r²SCAN, 8% in HSE06, 7% in DD-PBE0 and 18% in HISS (root mean squares). On average r²SCAN's were 7% lower, and HISS's 7% higher. The following tests are of the same methods in amorphous In–Ga–Zn oxides, and not in this film. At 34 sites r²SCAN's search was repeated with twice the effort and another seed. Of their 50 lowest barriers, 37 stayed within 0.05 eV. The rest moved by a median of 24%, and three several-fold, mostly as the defect began in another form. At the full cutoff and with opposite finite differences, 12 hops' r²SCAN prefactors moved by 0.08 of a decade (root mean square; 20%), but the harmonic approximation itself wasn't tested. Converged again in cells eight times as large, in r²SCAN at the lower cutoff, 61 barriers moved by 0.10 eV (root mean square; 12% of their mean), and most where the defect rearranges the film widely. Nine more had saddles whose filled level lay over r²SCAN's conduction edge or within 0.3 eV of it, and at least four of those ionised. Even with their electrons kept at the defect, the nine fell by 25% on average (17% in HSE06 at those structures), and two by over 75%."}, "lab_check": {"levels": "Nothing that this method gives for defects in this film has been checked against measurements. Against six measured amorphous oxides with Sn or Mg, HSE06's gaps were on average 31% too narrow, and HISS's and DD-PBE0's 12 and 15% off (root mean squares). What follows is of the same method in oxides of In, Ga and Zn alone. We found no measured thermodynamic level or formation energy of this defect in an amorphous film, so those and their trends with composition are unchecked. In crystalline ZnO, r²SCAN makes H on an O site a shallow donor, as is observed. Five of hydrogen's harmonic wavenumbers in crystalline ZnO and In₂O₃ were 5.3% from measured ones in r²SCAN (root mean square, with the stretches' anharmonicity taken out), which just misses our bar of 5%. This defect's two were 8% low and 5% high. HSE06's gap of amorphous InGaZnO₄ is 21% under measured ones, and DD-PBE0's and HISS's are 8 to 9% over.", "hops": "Nothing that this method gives for defects in this film has been checked against measurements. Against six measured amorphous oxides with Sn or Mg, HSE06's gaps were on average 31% too narrow, and HISS's and DD-PBE0's 12 and 15% off (root mean squares). What follows is of the same method in oxides of In, Ga and Zn alone. We found no measured barrier or rate that is known to be this defect's, so these values are unchecked. Models of films' anneals and transistors' drift that were built on like calculations have missed their tests against measurements."}, "density_g/cm³": 6.92, "sites": "12 in 6 cells, each chosen at random, apart from its cell's others", "mean_gap_eV": {"r²SCAN": 0.95, "HSE06": 1.9, "DD-PBE0": 2.52, "HISS": 2.85, "HSE06, relaxed": 1.97}, "sites_that_trap_no_further_electrons_in_r²SCAN,_which_alone_searched_them": 1, "other_sites_by_their_stable_charge_at_the_conduction_edge,_before_any_hop": {"r²SCAN": {"+1": 11}, "HSE06": {"+1": 11}, "DD-PBE0": {"+1": 11}, "HISS": {"+1": 11}, "HSE06, relaxed": {"+1": 11}}, "sites_whose_lowest_way_out_found_in_r²SCAN_is_to_ionise,_by_charge": {"+1": 6}, "the level (+1/−1) from the conduction edge, in eV": {"sites": 11, "mean": {"r²SCAN": 1.4, "HSE06": 1.27, "DD-PBE0": 0.99, "HISS": 0.96, "HSE06, relaxed": 1.21}, "standard_deviation": {"r²SCAN": 0.33, "HSE06": 0.34, "DD-PBE0": 0.34, "HISS": 0.39, "HSE06, relaxed": 0.33}, "least": {"r²SCAN": 0.95, "HSE06": 0.74, "DD-PBE0": 0.48, "HISS": 0.23, "HSE06, relaxed": 0.7}, "most": {"r²SCAN": 1.96, "HSE06": 1.89, "DD-PBE0": 1.61, "HISS": 1.65, "HSE06, relaxed": 1.81}, "note": "It leaves out the 1 at which r²SCAN traps nothing, which probably lowers it. At 2 of the film's sites the form at charge −1 lies over 1 eV above another trap that its search found, and such sites raise the mean. At 10 of those 11 sites it rests on a form that is shallow in r²SCAN, with a filled level over the conduction edge or within 0.3 eV of it, and half or more of such forms ionised in a larger cell of an In–Ga–Zn oxide."}, "the level (+1/−1) from the conduction edge once each charge has made the most downhill of its lowest few hops, if any, in eV": {"sites": 11, "mean": {"r²SCAN": 1.55, "HSE06": 1.43, "DD-PBE0": 1.16, "HISS": 1.08, "HSE06, relaxed": 1.38}, "standard_deviation": {"r²SCAN": 0.36, "HSE06": 0.38, "DD-PBE0": 0.37, "HISS": 0.41, "HSE06, relaxed": 0.37}, "least": {"r²SCAN": 0.95, "HSE06": 0.74, "DD-PBE0": 0.48, "HISS": 0.23, "HSE06, relaxed": 0.7}, "most": {"r²SCAN": 2.1, "HSE06": 1.89, "DD-PBE0": 1.61, "HISS": 1.65, "HSE06, relaxed": 1.83}, "note": "It leaves out the 1 at which r²SCAN traps nothing, which probably lowers it. At 2 of the film's sites the form at charge −1 lies over 1 eV above another trap that its search found, and such sites raise the mean. At 10 of those 11 sites it rests on a form that is shallow in r²SCAN, with a filled level over the conduction edge or within 0.3 eV of it, and half or more of such forms ionised in a larger cell of an In–Ga–Zn oxide."}, "the formation energy at charge +1, in eV": {"sites": 12, "mean": {"r²SCAN": 2.55, "HSE06": 2.44, "DD-PBE0": 2.72, "HISS": 3.06, "HSE06, relaxed": 2.48}, "standard_deviation": {"HSE06": 0.48, "DD-PBE0": 0.48, "HISS": 0.53, "HSE06, relaxed": 0.47}, "least": {"r²SCAN": 1.48, "HSE06": 1.32, "DD-PBE0": 1.6, "HISS": 1.87, "HSE06, relaxed": 1.37}, "most": {"r²SCAN": 3.25, "HSE06": 3.07, "DD-PBE0": 3.35, "HISS": 3.65, "HSE06, relaxed": 3.12}}, "the formation energy at charge −1, in eV": {"sites": 11, "mean": {"r²SCAN": 5.46, "HSE06": 5.07, "DD-PBE0": 4.8, "HISS": 5.08, "HSE06, relaxed": 5.01}, "standard_deviation": {"r²SCAN": 0.6, "HSE06": 0.61, "DD-PBE0": 0.61, "HISS": 0.71, "HSE06, relaxed": 0.6}, "least": {"r²SCAN": 4.62, "HSE06": 3.96, "DD-PBE0": 3.7, "HISS": 3.59, "HSE06, relaxed": 3.91}, "most": {"r²SCAN": 6.29, "HSE06": 5.81, "DD-PBE0": 5.54, "HISS": 6.06, "HSE06, relaxed": 5.74}, "note": "At 2 of the film's sites the form at charge −1 lies over 1 eV above another trap that its search found, and such sites raise the mean. At 10 of those 11 sites it rests on a form that is shallow in r²SCAN, with a filled level over the conduction edge or within 0.3 eV of it, and half or more of such forms ionised in a larger cell of an In–Ga–Zn oxide."}, "the trapped electrons' Kohn–Sham level, where it's the highest filled one, at charge −1, from the conduction edge, in eV": {"sites": 11, "mean": {"r²SCAN": -0.04, "HSE06": -0.55, "DD-PBE0": -1.15, "HISS": -1.09, "HSE06, relaxed": -0.67}, "standard_deviation": {"r²SCAN": 0.22, "HSE06": 0.27, "DD-PBE0": 0.27, "HISS": 0.32, "HSE06, relaxed": 0.25}, "least": {"r²SCAN": -0.41, "HSE06": -0.98, "DD-PBE0": -1.58, "HISS": -1.56, "HSE06, relaxed": -1.04}, "most": {"r²SCAN": 0.24, "HSE06": -0.2, "DD-PBE0": -0.78, "HISS": -0.65, "HSE06, relaxed": -0.29}, "note": "It leaves out any site whose level is buried in the valence band in one of these methods, and so may be too shallow. At 10 of those 11 sites it rests on a form that is shallow in r²SCAN, with a filled level over the conduction edge or within 0.3 eV of it, and half or more of such forms ionised in a larger cell of an In–Ga–Zn oxide."}, "the energy of filling the same site's vacancy from H₂, from charge 0 to +1, for each H and with electrons at the conduction edge, in eV": {"sites": 9, "mean": {"r²SCAN": -1.02, "HSE06": -0.93, "DD-PBE0": -0.66, "HISS": -0.85, "HSE06, relaxed": -0.88}, "standard_deviation": {"r²SCAN": 0.97, "HSE06": 0.88, "DD-PBE0": 0.88, "HISS": 0.85, "HSE06, relaxed": 0.87}, "least": {"r²SCAN": -3.26, "HSE06": -2.97, "DD-PBE0": -2.71, "HISS": -2.78, "HSE06, relaxed": -2.92}, "most": {"r²SCAN": 0.38, "HSE06": 0.22, "DD-PBE0": 0.52, "HISS": 0.21, "HSE06, relaxed": 0.25}}, "the energy of filling the same site's vacancy from H₂, from charge +2 to +1, for each H and with electrons at the conduction edge, in eV": {"sites": 12, "mean": {"r²SCAN": 0.5, "HSE06": 0.4, "DD-PBE0": 0.12, "HISS": -0.06}, "standard_deviation": {"r²SCAN": 0.41, "HSE06": 0.43, "DD-PBE0": 0.43, "HISS": 0.51}, "least": {"r²SCAN": -0.25, "HSE06": -0.37, "DD-PBE0": -0.64, "HISS": -0.91}, "most": {"r²SCAN": 1.17, "HSE06": 1.04, "DD-PBE0": 0.76, "HISS": 0.88}}, "the barrier of the lowest hop found at charge +1 (from H on metal to a hydroxyl), in eV": {"sites": 9, "mean": {"r²SCAN": 1.15, "HSE06": 1.18, "DD-PBE0": 1.19, "HISS": 1.37, "HSE06, relaxed": 1.17}, "standard_deviation": {"r²SCAN": 0.38, "HSE06": 0.42, "DD-PBE0": 0.42, "HISS": 0.51, "HSE06, relaxed": 0.4}, "least": {"r²SCAN": 0.78, "HSE06": 0.8, "DD-PBE0": 0.81, "HISS": 0.95, "HSE06, relaxed": 0.81}, "most": {"r²SCAN": 1.9, "HSE06": 2.1, "DD-PBE0": 2.1, "HISS": 2.6, "HSE06, relaxed": 2.05}, "note": "In r²SCAN the defect would probably ionise first at 3 of them."}, "log10 of the rate per second of the lowest hop found at charge +1 (from H on metal to a hydroxyl), at 100 °C": {"sites": 9, "mean": {"r²SCAN": -1.2, "HSE06": -1.7, "DD-PBE0": -1.7, "HISS": -4.3, "HSE06, relaxed": -1.5}, "standard_deviation": {"r²SCAN": 4.6, "HSE06": 5.0, "DD-PBE0": 5.0, "HISS": 6.2, "HSE06, relaxed": 4.8}}, "log10 of the rate per second of the lowest hop found at charge +1 (from H on metal to a hydroxyl), at 250 °C": {"sites": 9, "mean": {"r²SCAN": 2.9, "HSE06": 2.6, "DD-PBE0": 2.6, "HISS": 0.8, "HSE06, relaxed": 2.7}, "standard_deviation": {"r²SCAN": 3.2, "HSE06": 3.5, "DD-PBE0": 3.5, "HISS": 4.3, "HSE06, relaxed": 3.4}}, "log10 of the rate per second of the lowest hop found at charge +1 (from H on metal to a hydroxyl), at 400 °C": {"sites": 9, "mean": {"r²SCAN": 5.3, "HSE06": 5.0, "DD-PBE0": 5.0, "HISS": 3.6, "HSE06, relaxed": 5.1}, "standard_deviation": {"r²SCAN": 2.5, "HSE06": 2.6, "DD-PBE0": 2.7, "HISS": 3.2, "HSE06, relaxed": 2.5}}, "the barrier of the lowest hop found at charge +1 (H moves among the metals), in eV": {"sites": 8, "mean": {"r²SCAN": 1.69, "HSE06": 1.62, "DD-PBE0": 1.63, "HISS": 1.61}, "standard_deviation": {"r²SCAN": 0.51, "HSE06": 0.56, "DD-PBE0": 0.55}, "least": {"r²SCAN": 0.66}, "most": {"r²SCAN": 2.24, "HSE06": 2.19, "DD-PBE0": 2.19, "HISS": 2.24}, "note": "In r²SCAN the defect would probably ionise first at 5 of them."}, "log10 of the rate per second of the lowest hop found at charge +1 (H moves among the metals), at 100 °C": {"sites": 8, "mean": {"r²SCAN": -10.0, "HSE06": -9.2, "DD-PBE0": -9.3, "HISS": -9.4}, "standard_deviation": {"r²SCAN": 6.7, "HSE06": 6.9, "DD-PBE0": 6.9, "HISS": 7.6}}, "log10 of the rate per second of the lowest hop found at charge +1 (H moves among the metals), at 250 °C": {"sites": 8, "mean": {"r²SCAN": -3.3, "HSE06": -2.8, "DD-PBE0": -2.8, "HISS": -2.9}, "standard_deviation": {"r²SCAN": 4.7, "HSE06": 4.9, "DD-PBE0": 4.9, "HISS": 5.4}}, "log10 of the rate per second of the lowest hop found at charge +1 (H moves among the metals), at 400 °C": {"sites": 8, "mean": {"r²SCAN": 0.3, "HSE06": 0.8, "DD-PBE0": 0.7, "HISS": 0.7}, "standard_deviation": {"r²SCAN": 3.6, "HSE06": 3.8, "DD-PBE0": 3.8, "HISS": 4.2}}}